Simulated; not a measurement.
{"fragment": "Ni(CH3C(O)CHC(CH2)O)", "formula": "NiC5H6O2", "face": "NiSi(010)", "about": "Part of a network of reactions for the thermal atomic layer deposition of NiSi on itself. The slab was cut from the crystal at rev-vdW-DF2's lattice (a = 5.156, b = 3.364, c = 5.600 Å), and is 6.7 Å thick, with its lowest 40% of atoms held and Ni and Si outermost. In rev-vdW-DF2 its surface energy is 16% above that of the lowest face that was tried, (111), at chemical potentials midway between those of the film's equilibria with its two neighbouring solids. In rev-vdW-DF2's tests of this slab with Cl, CO and an adatom, a finer k-mesh than the energies' moved an energy of adsorption by up to 0.01 eV (0.9%), a wider cell (where the site was the same) by 0.05 eV (3.9%), and more held layers by 0.03 eV (2.3%), where the percentages are of those energies' mean size. Large adsorbates in the wide cell also shift the top atoms sideways, by up to 0.5 Å, which those tests don't cover. ", "method": "Plane-wave PAW DFT. rev-vdW-DF2 made the structures and vibrations, from starts that learned potentials proposed, and r²SCAN+rVV10, optB88-vdW and RPBE are single points on those structures. optB88-vdW is close kin to rev-vdW-DF2, so their agreement shows little, and RPBE has no dispersion, so it binds large fragments too weakly. A star marks what is adsorbed. Each fragment is alone in its cell on a clean face, where a film that grows is crowded and rough. Energies are electronic, with no zero-point energy unless they say so. The slab is Ni40Si40, with its lowest 32 atoms held, in a cell of 1.16 nm² by 25 Å, with a dipole correction. Its k-mesh is 2×2 shifted for structures and 3×3 shifted for energies, which are extrapolated from a Gaussian smearing of 0.2 eV. Each energy had a search for lower electronic states. rev-vdW-DF2's also tested for a magnet, and the other methods have spin only where it found one. Free molecules and solids were relaxed in rev-vdW-DF2 too, in cells and meshes of their own, and each method has one cutoff for them and the slab. Atoms count as bonded within 1.22 times the sum of their covalent radii plus 0.1 Å, and hollows of different stacking aren't told apart. Wavenumbers are with the slab held still, so by the reduced mass the stretch of a bond to one of its atoms is too low, by up to about half where that atom is much the lighter.", "search": "The learned potential PET-MAD relaxed 112 starts, which were made by docking it at random sites. It then tried 96 changes to the lowest. Another learned potential relaxed 144 more starts. DFT relaxed 5 of the proposed structures.", "known_errors": ["Against 9 binding energies of H, O and small molecules on Ru, Rh and Ir, derived from measurements, the mean absolute error was 0.33 eV (29% of the mean size) in rev-vdW-DF2, 0.49 (43%) in r²SCAN+rVV10, 0.33 (29%) in optB88-vdW and 0.29 (25%) in RPBE. In rev-vdW-DF2, all of them were too strong. RPBE's error is mostly that of NH₃ and two alkanes, which it binds too weakly or not at all. In rev-vdW-DF2, 7 differences between them of over 0.2 eV (0.61 on average) were 25% off, and 100% had the right sign. So rev-vdW-DF2 missed our pass mark (0.2 eV and 25%, with differences under 50% off and 85% right in sign). Trends between faces are barely tested. No measured case had a halogen, a precursor or a large ligand, or was on Mo or a compound.", "In all 26 whole reactions that were checked against tabulated enthalpies (of metal halides, carbonyls and RuO₄), all four methods put the way from the gaseous precursor to the film too far uphill, by a mean 1.6 to 1.9 eV a molecule (47% to 57% of the mean size). Their spread doesn't show this error, and how it's shared among the steps is unknown.", "A random 75 early fragments were searched again, about three times as hard and from another seed. In rev-vdW-DF2 that found a state over 0.1 eV lower (3% of a mean formation energy) in 6 of them, by at most 0.8 eV. The larger ones among them had had about 50 to 65 starts on PET-MAD, where later ones have 112."], "first_starts_that_became_something_else_on_PET-MAD": {"Ni* + CH3C(O)CHC(CH2)O*": 4}, "formation_energy_eV": {"reaction": "Ni(solid) + 5 CH4(g) + 2 H2O(g) → Ni(CH3C(O)CHC(CH2)O)* + 9 H2(g)", "rev-vdW-DF2": 3.44, "r²SCAN+rVV10": 3.7, "optB88-vdW": 3.35, "RPBE": 5.67, "range": "2.32 eV, 57% of their mean size (0.35 eV without RPBE)", "signs": "agree"}, "in_rev-vdW-DF2": {"bonded": "Ni to 3 Ni and 3 Si; C to 1 Si (×2); O to 1 Si; C to 1 Ni; O to 1 Ni", "bonds_to_the_slab_Å": {"Ni1–Si(s)": [2.22, 2.22, 2.41], "Ni1–Ni(s)": [2.49, 2.53, 2.55], "C2–Si(s)": [1.96], "C5–Si(s)": [2.39], "O6–Si(s)": [1.72], "C7–Ni(s)": [2.16], "O14–Ni(s)": [2.14]}, "own_bonds_Å": {"C2–C5": 1.49, "C5–O6": 1.38, "C5–C7": 1.4, "Ni1–C9": 2.24, "C7–C9": 1.47, "C9–C10": 1.51, "Ni1–O14": 2.02, "C9–O14": 1.3}, "bader_charge_e": -1.77, "bader_charges_e": {"Ni1": -0.09, "C2": -0.57, "C5": 0.49, "O6": -1.31, "C7": -0.11, "C9": 0.68, "C10": 0.02, "O14": -1.09}, "work_function_eV": {"clean": 5.01, "with_it": 4.26}, "d_band_centre_of_the_bonded_atoms_when_clean_eV": -1.94, "largest_move_of_a_slab_atom_Å": 0.47, "poses_and_their_eV_above_it_on_the_structures_mesh": [["Ni to 3 Ni and 3 Si; C to 1 Si (×2); O to 1 Si; C to 1 Ni; O to 1 Ni", 0.0], ["Ni to 4 Ni and 3 Si; C to 1 Si; O to 1 Si", 0.17], ["Ni to 3 Ni and 3 Si; C to 1 Si; O to 1 Si", 0.18], ["Ni to 4 Ni and 3 Si; C to 1 Si; O to 1 Si (×2); C to 1 Ni", 0.25], ["Ni to 4 Ni and 3 Si; C to 1 Si (×2); O to 1 Ni", 0.38]], "structure_Å": "Ni1 0.00 0.00 0.56; C2 4.92 1.52 1.86; H3 5.72 1.09 2.49; H4 4.64 2.51 2.26; C5 3.78 0.58 1.83; O6 4.15 -0.72 1.58; C7 2.46 0.94 2.16; H8 2.36 1.96 2.53; C9 1.27 0.12 2.41; C10 0.39 0.57 3.55; H11 -0.59 0.07 3.49; H12 0.87 0.29 4.50; H13 0.25 1.66 3.54; O14 1.05 -1.07 1.92; Si(s) 1.08 -0.11 -1.59; Ni(s) -1.11 0.80 -1.57; Si(s) 0.01 2.17 0.09; Si(s) -1.98 -0.85 0.01; Ni(s) 1.64 -1.78 -0.01; Ni(s) 2.28 1.00 0.01; Si(s) 5.75 1.79 0.10; Si(s) 3.72 -0.86 -0.08"}, "run_times": ["a search for a fragment's poses with the learned potential PET-MAD (94 atoms): 869 s on 16 vCPUs (AMD EPYC).", "relaxations with a learned potential, and not DFT (94 atoms): 40 s on one shared H100.", "rev-vdW-DF2 relaxation of a slab, 6 runs (80 to 94 atoms): 40 to 307 s each on 16 vCPUs (AMD EPYC, Intel Xeon).", "rev-vdW-DF2 single point on a slab, with a search for lower electronic states, 3 runs (80 to 94 atoms): 38 to 545 s each on 16 vCPUs (AMD EPYC, Intel Xeon).", "r²SCAN+rVV10 single point on a slab, with a search for lower electronic states, 2 runs (80 to 94 atoms): 172 to 477 s each on 16 vCPUs (AMD EPYC, Intel Xeon).", "optB88-vdW single point on a slab, with a search for lower electronic states, 2 runs (80 to 94 atoms): 35 to 59 s each on 16 vCPUs (AMD EPYC).", "RPBE single point on a slab, with a search for lower electronic states, 2 runs (80 to 94 atoms): 28 to 57 s each on 16 vCPUs (AMD EPYC, Intel Xeon).", "rev-vdW-DF2 force constants of an adsorbate by finite differences in the DFT code, 3 runs (94 atoms): 522 to 643 s each on 16 vCPUs (AMD EPYC, Intel Xeon)."]}